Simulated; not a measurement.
{"material": "amorphous SiO₂/largely crystalline HfO₂ with an oxide layer of 75% Y and 25% Lu", "family": "dipole layers between amorphous silica and largely crystalline hafnia", "design": {"dopant": "Y", "codopant": "Lu", "share": 25}, "added_cations_1e14_per_cm2": {"Lu": 1.81, "Y": 5.44}, "method": "Learned potentials made this structure. NEP89 quenched the two films, and PET-MAD relaxed them, and then, with every mass set to 25 u, melted the middle of the stack at 5000 K, held it at 3200 K for 4.5 ps, cooled it to 1400 K in 9 ps and then to 100 K, and relaxed it. r²SCAN at 500 eV (PAW, Γ point, dipole correction) then relaxed it for up to 12 steps, towards 0.12 eV/Å. Atoms tagged 0 stayed where the potentials put them, and those tagged 2 moved as one body. The undoped stacks' and crystalline oxides' values were calculated beforehand in the DFT code, with the same PAW files. A threshold shift is the vacuum step of a blank, which is the same stack with a layer of HfO₂, less this stack's.", "check_against_measurements": "This method missed its check: for six elements, differences between mean shifts were 0.32 V off, where 0.25 was allowed and predicting no change gives 0.44. That supports a large change's direction, and not its size. The other quantities are unchecked. No measured shift was compared for Lu. Measured with Y alone, in other stacks: −0.14 V for 0.1 nm of its oxide, and −0.22 V for 0.7 nm (Zheng et al., IEEE Transactions on Electron Devices, 2022).", "limits": "There is no silicon channel, gate metal or fixed charge, and the layer was put at the interface by hand. The potentials have no explicit long-range electrostatics. PET-MAD's energies favour large dipoles more than r²SCAN's do, so it probably exaggerates differences between layers. The slab's free faces can set its gap. The melt's height is fixed by an assumed volume for each oxide, which the added thickness mostly repeats.", "note": "This is one small glass. Its step scatters from glass to glass by 0.6 to 1.2 V, depending on the layer, so only the mean of many is a prediction. A state's shares are as the DFT code divides it among the atoms, and another division would give other shares.", "zero_of_the_shifts": "The blank only adds HfO₂ to HfO₂, which should shift nothing, yet its vacuum step lies 0.26 ± 0.05 V from that of the stack with no layer, for an unknown cause. So the zero of these shifts is unsure by about that much, and those from the blank were mostly more negative than the measured ones.", "threshold_shift_of_all_cells_V": {"mean": -0.288, "standard_error": 0.077, "cells": 128, "mean_from_the_stack_with_no_layer": -0.024}, "r2SCAN": {"vacuum_step_hafnia_less_silica_eV": -0.462, "slab_gap_eV": 4.14, "highest_filled_state_shares": {"O": 0.95, "Si": 0.02, "Hf": 0.01, "Y": 0.02, "Lu": 0.0}, "lowest_empty_state_shares": {"O": 0.65, "Si": 0.16, "Hf": 0.05, "Y": 0.11, "Lu": 0.02}, "threshold_shift_V": -0.921, "largest_force_left_eV_per_angstrom": 1.027, "dopants": {"Lu": {"effective_coordination_number": 5.59, "oxygen_bond_angstrom": 2.255, "share_of_its_oxygens_on_Si": 0.54, "share_of_its_oxygens_on_Hf": 0.62}, "Y": {"effective_coordination_number": 5.37, "oxygen_bond_angstrom": 2.265, "share_of_its_oxygens_on_Si": 0.61, "share_of_its_oxygens_on_Hf": 0.39}}, "Si_O_Si_bridges": 37, "oxygens_on_one_Si": 22, "O_O_bonds": 0}, "structure_from_the_learned_potentials": {"cell_angstrom": [10.5, 10.5, 29.0], "elements": "O O O O O O O O Si O Si O O O Si O Si O O Si O Si O O Si Si Si O O O Si O O O Si O Si O O O Si O O O O O O O O Si Si Si Si O Si O O O O Si O O Si O Si O Si O O O Si Si Hf O O Hf Hf O O O O Hf O O O O O Hf O Hf O O O O Hf O O Hf O Hf O Hf O O O O O O Hf O O O O Hf Hf Hf O Hf O O Hf O O O Hf O Hf O O O Hf Hf O O Hf O Hf O O O Hf O Hf O O Y O O Y Y Y O O O Lu Y O O O O O Lu Y O", "tags": "00101010110110110010100000011110010101010110100010100010111100111010101121212222121221211112112121121212221122221211212211212212212211211112121111111111111111111111", "positions_angstrom": [[5.346, 7.885, 5.562], [6.791, 5.822, 5.963], [7.512, 1.546, 10.596], [0.037, 2.566, 6.778], [0.739, 6.081, 11.7], [3.437, 4.273, 8.197], [7.005, 6.426, 12.446], [1.665, 0.792, 5.81], [3.873, 8.671, 11.485], [8.987, 9.77, 12.364], [1.586, 2.216, 6.572], [7.357, 5.248, 10.082], [8.681, 9.799, 9.781], [2.336, 8.826, 7.308], [8.381, 0.858, 9.432], [1.586, 3.229, 9.997], [7.77, 0.373, 6.411], [4.191, 5.452, 5.939], [7.828, 2.278, 15.144], [1.474, 7.513, 7.785], [5.807, 1.587, 12.911], [8.383, 5.905, 6.232], [7.542, 0.557, 8.006], [5.347, 9.317, 7.759], [9.937, 8.491, 6.022], [5.214, 8.133, 8.873], [2.143, 9.734, 5.947], [7.537, 3.67, 12.677], [4.772, 7.626, 12.297], [4.033, 8.597, 9.867], [0.189, 6.996, 14.682], [5.153, 6.782, 7.958], [8.458, 3.424, 8.098], [4.165, 2.416, 9.822], [2.932, 2.97, 9.012], [4.049, 10.163, 12.06], [5.375, 6.476, 6.361], [4.692, 4.328, 12.097], [8.534, 5.994, 7.857], [2.468, 7.881, 11.749], [9.028, 3.075, 6.6], [9.489, 5.975, 14.202], [9.773, 4.466, 9.94], [8.937, 9.77, 6.112], [0.187, 0.725, 13.734], [9.098, 7.178, 5.486], [3.725, 9.862, 5.506], [1.899, 6.135, 7.005], [9.844, 1.696, 9.551], [8.52, 4.809, 8.968], [1.18, 7.388, 10.879], [2.922, 4.879, 6.766], [5.168, 9.394, 6.13], [10.449, 7.977, 7.477], [4.181, 7.83, 17.086], [0.84, 8.941, 5.243], [6.398, 7.786, 9.938], [10.12, 2.996, 11.94], [8.711, 7.38, 10.911], [0.011, 2.985, 10.353], [6.382, 10.398, 5.697], [2.355, 1.893, 7.959], [9.253, 8.937, 10.983], [3.635, 1.052, 14.292], [8.337, 2.822, 16.564], [8.192, 1.866, 5.903], [4.784, 0.362, 13.391], [2.261, 3.598, 5.974], [1.624, 7.107, 9.34], [8.988, 4.465, 5.748], [9.868, 9.829, 13.817], [7.176, 6.756, 10.895], [3.945, 2.365, 23.332], [4.307, 6.194, 17.468], [2.656, 4.118, 23.702], [8.216, 6.061, 16.226], [1.279, 4.117, 22.232], [0.157, 9.367, 21.935], [7.937, 5.86, 21.741], [7.931, 9.362, 21.74], [2.56, 3.947, 13.941], [3.941, 9.365, 23.332], [9.387, 1.863, 17.379], [5.41, 5.866, 21.934], [5.096, 7.615, 23.753], [6.751, 4.127, 20.076], [2.683, 9.365, 21.749], [5.572, 4.413, 17.572], [1.36, 3.564, 16.186], [0.01, 0.711, 18.672], [1.394, 2.226, 18.305], [7.901, 7.614, 23.693], [6.525, 0.7, 20.098], [7.735, 9.685, 18.088], [1.278, 7.618, 22.234], [9.653, 6.337, 18.601], [2.65, 0.615, 23.703], [2.861, 9.317, 19.609], [3.853, 0.546, 19.21], [3.947, 5.865, 23.33], [9.221, 0.973, 20.016], [6.53, 4.117, 22.227], [9.248, 3.867, 19.378], [10.342, 7.618, 23.757], [5.097, 4.116, 23.754], [2.653, 7.618, 23.705], [5.364, 8.853, 17.558], [1.598, 4.164, 19.973], [9.19, 9.365, 23.324], [2.687, 5.869, 21.748], [0.159, 2.368, 21.936], [5.406, 9.367, 21.937], [4.327, 8.07, 19.84], [9.192, 2.366, 23.325], [5.553, 7.44, 14.143], [0.668, 7.488, 18.037], [5.093, 0.616, 23.756], [2.917, 2.266, 19.639], [7.9, 0.618, 23.689], [10.34, 0.616, 23.753], [2.738, 4.946, 15.778], [7.037, 2.868, 17.64], [7.903, 4.119, 23.702], [7.068, 5.845, 17.915], [6.523, 0.617, 22.224], [7.934, 2.374, 21.741], [6.333, 9.254, 19.358], [0.162, 5.868, 21.94], [10.344, 4.115, 23.755], [1.495, 0.545, 20.15], [1.276, 0.617, 22.232], [9.191, 5.864, 23.327], [0.416, 9.417, 18.098], [6.754, 4.874, 15.625], [6.526, 7.617, 22.223], [1.537, 7.559, 19.962], [0.396, 4.021, 18.124], [10.146, 7.24, 16.21], [1.694, 5.636, 17.691], [2.685, 2.363, 21.75], [8.062, 5.716, 19.676], [5.407, 2.367, 21.936], [7.818, 2.29, 19.638], [4.377, 3.727, 16.133], [0.323, 8.748, 10.833], [5.603, 3.784, 14.099], [0.192, 8.442, 13.919], [7.01, 7.504, 20.098], [5.821, 2.957, 10.98], [1.774, 2.07, 14.529], [3.051, 5.605, 12.621], [2.723, 8.285, 17.691], [9.199, 4.243, 16.621], [8.704, 10.092, 14.858], [9.139, 5.087, 12.302], [7.032, 9.721, 16.088], [4.138, 3.836, 18.979], [4.193, 7.986, 15.494], [4.444, 5.757, 14.34], [7.167, 7.618, 15.402], [1.682, 6.386, 14.672], [3.086, 5.855, 19.571], [8.307, 1.703, 12.994], [5.689, 9.694, 14.113]]}, "structure_after_r2SCAN": {"cell_angstrom": [10.5, 10.5, 29.0], "elements": "O O O O O O O O Si O Si O O O Si O Si O O Si O Si O O Si Si Si O O O Si O O O Si O Si O O O Si O O O O O O O O Si Si Si Si O Si O O O O Si O O Si O Si O Si O O O Si Si Hf O O Hf Hf O O O O Hf O O O O O Hf O Hf O O O O Hf O O Hf O Hf O Hf O O O O O O Hf O O O O Hf Hf Hf O Hf O O Hf O O O Hf O Hf O O O Hf Hf O O Hf O Hf O O O Hf O Hf O O Y O O Y Y Y O O O Lu Y O O O O O Lu Y O", "tags": "00101010110110110010100000011110010101010110100010100010111100111010101121212222121221211112112121121212221122221211212211212212212211211112121111111111111111111111", "positions_angstrom": [[5.346, 7.885, 5.562], [6.791, 5.822, 5.963], [7.598, 1.401, 10.531], [0.037, 2.566, 6.778], [0.718, 5.938, 11.617], [3.437, 4.273, 8.197], [7.162, 6.345, 12.371], [1.665, 0.792, 5.81], [3.934, 8.479, 11.558], [9.434, 10.026, 12.149], [1.586, 2.216, 6.572], [7.429, 5.312, 10.088], [8.952, 9.788, 9.594], [2.336, 8.826, 7.308], [8.486, 0.818, 9.352], [1.614, 3.231, 10.028], [7.77, 0.373, 6.411], [4.191, 5.452, 5.939], [7.3, 2.086, 14.946], [1.474, 7.513, 7.785], [5.809, 1.302, 12.557], [8.383, 5.905, 6.232], [7.542, 0.557, 8.006], [5.347, 9.317, 7.759], [9.937, 8.491, 6.022], [5.214, 8.133, 8.873], [2.143, 9.734, 5.947], [7.434, 3.468, 12.47], [4.991, 7.496, 12.222], [4.083, 8.591, 9.929], [0.19, 6.848, 14.409], [5.153, 6.782, 7.958], [8.458, 3.424, 8.098], [4.184, 2.354, 9.732], [2.932, 2.97, 9.012], [3.896, 9.936, 12.271], [5.375, 6.476, 6.361], [4.624, 4.04, 12.004], [8.534, 5.994, 7.857], [2.599, 7.553, 11.741], [9.028, 3.075, 6.6], [9.529, 5.759, 14.029], [9.775, 4.409, 9.919], [8.937, 9.77, 6.112], [0.933, 0.354, 13.911], [9.098, 7.178, 5.486], [3.725, 9.862, 5.506], [1.899, 6.135, 7.005], [9.909, 1.698, 9.416], [8.52, 4.809, 8.968], [1.268, 7.23, 10.848], [2.922, 4.879, 6.766], [5.168, 9.394, 6.13], [10.449, 7.977, 7.477], [4.228, 7.788, 16.83], [0.84, 8.941, 5.243], [6.472, 7.828, 9.872], [10.065, 2.828, 11.866], [8.773, 7.551, 10.909], [0.028, 2.922, 10.319], [6.382, 10.398, 5.697], [2.355, 1.893, 7.959], [9.505, 9.008, 10.86], [4.148, 1.063, 14.449], [7.98, 2.598, 16.304], [8.192, 1.866, 5.903], [4.925, 0.146, 13.354], [2.261, 3.598, 5.974], [1.694, 7.014, 9.297], [8.988, 4.465, 5.748], [10.207, 9.866, 13.668], [7.285, 6.856, 10.857], [3.747, 2.252, 22.968], [4.33, 6.154, 17.294], [2.458, 4.005, 23.338], [8.178, 5.86, 15.83], [1.081, 4.004, 21.868], [-0.041, 9.254, 21.571], [7.739, 5.747, 21.377], [7.733, 9.249, 21.377], [2.673, 3.597, 13.961], [3.743, 9.252, 22.968], [8.774, 1.502, 17.219], [5.212, 5.753, 21.57], [4.898, 7.502, 23.389], [6.534, 4.035, 19.679], [2.485, 9.252, 21.385], [5.375, 4.311, 17.7], [1.303, 3.67, 16.087], [-0.271, 0.527, 18.343], [1.021, 2.071, 17.897], [7.703, 7.501, 23.329], [6.362, 0.568, 19.696], [7.907, 9.408, 17.84], [1.08, 7.505, 21.87], [9.684, 6.103, 18.281], [2.452, 0.502, 23.34], [2.647, 9.341, 19.188], [3.563, 0.557, 18.699], [3.749, 5.752, 22.966], [9.082, 0.836, 19.795], [6.332, 4.004, 21.863], [9.046, 3.711, 19.01], [10.144, 7.505, 23.393], [4.899, 4.003, 23.39], [2.455, 7.505, 23.341], [5.43, 8.822, 17.252], [1.29, 3.964, 19.644], [8.992, 9.252, 22.961], [2.489, 5.756, 21.384], [-0.039, 2.255, 21.572], [5.208, 9.254, 21.573], [4.153, 8.004, 19.453], [8.994, 2.253, 22.961], [5.746, 6.946, 14.016], [0.617, 7.378, 17.72], [4.895, 0.504, 23.392], [2.575, 2.202, 19.295], [7.702, 0.505, 23.326], [10.142, 0.503, 23.39], [2.788, 4.965, 15.654], [6.728, 2.824, 17.366], [7.705, 4.006, 23.338], [7.045, 5.59, 17.553], [6.325, 0.504, 21.86], [7.736, 2.261, 21.378], [6.392, 9.112, 19.006], [-0.036, 5.755, 21.577], [10.146, 4.002, 23.392], [1.288, 0.482, 19.82], [1.078, 0.504, 21.868], [8.993, 5.751, 22.964], [0.626, 9.361, 17.88], [6.633, 5.186, 14.817], [6.328, 7.504, 21.86], [1.414, 7.487, 19.656], [0.29, 4.071, 17.876], [10.193, 7.176, 15.932], [1.738, 5.674, 17.506], [2.487, 2.25, 21.386], [7.994, 5.56, 19.32], [5.209, 2.254, 21.572], [7.679, 2.127, 19.265], [4.323, 3.64, 16.145], [0.546, 8.664, 10.759], [5.349, 3.41, 14.01], [0.089, 8.287, 13.659], [6.867, 7.31, 19.73], [5.88, 2.851, 10.837], [2.151, 1.808, 14.945], [2.879, 5.183, 12.484], [2.72, 8.226, 17.315], [8.951, 3.908, 16.23], [8.94, 10.399, 14.538], [8.99, 4.811, 12.206], [7.221, 9.646, 15.765], [3.877, 3.839, 18.931], [4.362, 7.773, 15.243], [4.24, 5.517, 14.158], [7.42, 7.633, 15.184], [1.662, 6.202, 14.398], [3.107, 6.075, 19.326], [8.103, 1.438, 12.819], [5.926, 9.503, 13.954]]}, "run_times": ["melt and quench of 2 cells with the learned potential PET-MAD, 64 runs (164 atoms): 2,551 to 5,134 s each on 4 vCPUs (AMD EPYC, Intel Xeon).", "r²SCAN relaxation, 128 runs (164 atoms): 140 to 786 s each on 16 vCPUs (AMD EPYC, Intel Xeon).", "HSE06 single point, 4 runs (164 atoms): 558 to 772 s each on 16 vCPUs (AMD EPYC)."]}